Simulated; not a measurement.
{"formula": "CaRu2PN", "space_group": "Cmcm", "property": "Bader charges", "method": {"name": "r²SCAN, with Bader's analysis of the density", "program": "our DFT code", "known_error": "In our tests on over 100 crystals, our DFT code's and VASP's mean charges of an element differed by 0.01 e in the median, and by about 0.3 e at most, in perchlorates, where our DFT code's match a calculation with all the electrons."}, "notes": ["A Bader charge is not an oxidation state: in a salt it's usually smaller, and in an alloy it also counts how the atoms share the space.", "Our own script averages the atoms' charges, and gives any maximum of the density on a bond between two like atoms of a non-metal or metalloid to those atoms.", "Electrons between the atoms, as in an electride, count as an atom's unless the density has a maximum there."], "structure": {"cell": {"a": 3.67, "b": 11.168, "c": 6.97}, "sites": [["Ca", "4c", 0, 0.46, 0.25], ["Ru", "8f", 0, 0.1639, 0.0513], ["P", "4c", 0, 0.7308, 0.25], ["N", "4a", 0, 0, 0]], "relaxed_in": "r²SCAN", "starting_structure": "a calculated one from the Alexandria database"}, "values": {"mean_charges_e": {"Ca": 1.42, "Ru": 0.17, "P": -0.49, "N": -1.28}, "mean_basin_volumes_Å3": {"Ca": 11.9, "Ru": 15.8, "P": 15.5, "N": 12.4}}, "ground_state": {"method": "r²SCAN", "program": "our DFT code", "energy_above_hull_meV_per_atom": 107, "magnetic_order": "none"}, "run_times": {"this_property": ["Our DFT code, r²SCAN single point with Bader charges (10 atoms, 600 k-points): 52 s on 4 vCPUs (Intel Xeon)."]}}